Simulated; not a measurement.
{"formula": "CeCr4Al8", "space_group": "I4/mmm", "property": "a calculation that gave no result", "of": {"calculation": "the spins' linear response", "settings": {"transition": "Néel", "functional": "r2SCAN"}}, "method": {"name": "the spins' linear response, for the crystal as relaxed in r²SCAN", "program": "dft"}, "notes": ["The remaining notes are on the crystal's structure and ground state.", "r²SCAN leaves the 4f electron of trivalent Ce at the Fermi level, which can make an insulator a metal. A partly filled 4f shell has several states in r²SCAN, and a calculation can end in one that is up to 0.1 eV per atom above the lowest. r²SCAN puts the magnetic metals Cr, Fe and Co too low in energy beside many of their compounds, so one that has been made can seem unstable, most of all where that element is among its competing phases.", "r²SCAN can give a metal moments that are too large, or that the real one lacks, and can choose the wrong order."], "caution": "The crystal's structure or ground state is in some doubt; see the notes after the results.", "structure": {"cell": {"a": 9.099, "c": 5.206}, "sites": [["Ce", "2a", 0, 0, 0], ["Cr", "8f", 0.25, 0.25, 0.25], ["Al", "8i", 0.3508, 0, 0], ["Al", "8j", 0.2739, 0.5, 0]], "relaxed_in": "r²SCAN", "starting_structure": "a calculated one from the Materials Project"}, "ground_state": {"method": "r²SCAN", "program": "dft", "energy_above_hull_meV_per_atom": 5, "magnetic_order": "antiferromagnetic"}, "notes_on_the_results": {"notes": ["The calculation in r²SCAN gave no ordering temperature. The response couldn't be completed, as happens where a moment dies on the finer mesh or the state is unstable, so there are no values.", "The remaining notes are on the crystal's structure and ground state.", "In its magnetic order, a distortion shifts atoms by up to 0.03 Å, which is averaged out in the structure that is given."]}, "run_times": {"this_calculation": ["r²SCAN single point (26 atoms, 45 k-points, spin-polarised, light settings): 74 s on 4 vCPUs (AMD EPYC).", "r²SCAN single point with exchange couplings, stopped by an error (26 atoms, 250 k-points, spin-polarised): 9.4 min on 32 vCPUs (AMD EPYC).", "Together these used 5.1 vCPU-hours."]}}